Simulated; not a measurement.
{"formula": "La(CN2)Cl", "space_group": "P2_1/m", "property": "point defect", "of": {"defect": "Si on N's site", "site": ["N", "2e", 0.5676, 0.25, 0.841]}, "method": {"name": "HSE06 supercell at one k-point, with the atoms held where r²SCAN left them after a search in PBEsol, and corrected for its size", "program": "VASP 6.6.1, with our DFT code for the band gap and the permittivities, and pydefect 0.10.1 for the correction"}, "notes": ["Only the nearest neighbours are listed, so longer bonds may be left out.", "The remaining notes are on the crystal's structure and ground state.", "The gap in r²SCAN is typically 20 to 30% too narrow, by our tests."], "caution": "Some of these results are doubtful; see the notes after them.", "values": {"host_band_gap_eV": 4.66, "stable_charges": null, "transition_levels": [{"charges": "+3/0", "above_valence_band_eV": null, "below_conduction_band_eV": null}, {"charges": "0/-1", "above_valence_band_eV": 2.65, "below_conduction_band_eV": 2.01}]}, "structure": {"cell": {"a": 5.338, "b": 4.035, "c": 7.589, "beta": 100.43}, "sites": [["La", "2e", 0.1781, 0.25, 0.236], ["C", "2e", 0.3466, 0.25, 0.8588], ["N", "2e", 0.1225, 0.25, 0.881], ["N", "2e", 0.5676, 0.25, 0.841], ["Cl", "2e", 0.7445, 0.25, 0.4567]], "relaxed_in": "r²SCAN", "starting_structure": "a measured one from the Crystallography Open Database"}, "ground_state": {"method": "r²SCAN", "program": "our DFT code", "energy_above_hull_meV_per_atom": 0, "magnetic_order": "none"}, "notes_on_the_results": {"notes": ["Charges from +3 to −1 were calculated, in a supercell of 60 atoms whose images lie 9.7 Å apart. There, at one mean-value k-point, away from Γ, VASP relaxed 16 defect structures with PBEsol, and then, with r²SCAN, the best at each charge that the defect held. A relaxation stops, often at its first step in the second functional, once it is predicted to gain under 4 meV more in the first or 8 meV in the second, and that gain is counted. One that runs out of steps may have up to 50 meV left. The size correction (after Kumagai and Oba) uses a static permittivity of 11.7 to 17.7 by axis. Of two sites it is on the one that is lowest at a charge of −1, by 0.32 eV in PBEsol. Its other charges were started only there, and on another site its levels may differ.", "VASP then ran HSE06 on five of the defect's structures and on the perfect cell, with the atoms held. Those are the states that were stable in r²SCAN or might become so, and the hybrid hasn't tested any other charge. The valence-band top is the perfect cell's highest level, moved by r²SCAN's step from its k-point to the true top, and the gap of 4.7 eV is HSE06's by our DFT code.", "The study in r²SCAN has these doubts. The closed shell at a charge of +1 came out unstable beside a stable open one, from whose structure it wasn't started. So a lower form or spin of it may have been missed, and its energy and levels aren't settled. That charge may be the lowest in mid-gap, so the energy there isn't settled. The hybrid ran only on its structures, so a level beside a charge of +1 isn't settled here either.", "As the Fermi level rises through the gap, the defect's charge seems to go from +3 to 0, then −1. (+3/0) isn't settled, and came out 2.48 eV above the valence-band top and 2.18 eV below the conduction-band bottom. It takes more than one electron at once (negative U), and there the charge +2 lies 0.18 eV higher and +1 lies 0.24 eV higher. (0/−1) lies 2.65 eV above the valence-band top and 2.01 eV below the conduction-band bottom.", "Counting from the valence-band top, the study from r²SCAN's energies, in the same gap, has (+3/0) at 2.36 eV; (0/−1) at 2.59 eV. Not all of that study's levels are settled.", "At a charge of −1, it has 1 C at 1.67 Å, where N had 1 C at 1.21 Å, and lies 0.6 Å off the site. At a charge of 0, with one unpaired electron and 59% of the atoms' spin on one Si and one N, it has 1 C at 1.71 Å, where N had 1 C at 1.21 Å, and lies 0.8 Å off the site. At a charge of +3, it has 3 N at 1.80 to 1.91 Å and 1 C at 2.03 Å, where N had 1 C at 1.21 Å, and lies 1.1 Å off the site.", "At a charge of +3, HSE06 leaves a force of 0.9 eV/Å, net of any in the perfect cell, on an atom, so that state might gain up to some tenths of an eV by relaxing.", "Much of the conduction-band bottom lies on La, whose 4f levels r²SCAN misplaces, so the defect's levels are less sure than usual.", "HSE06 often makes so wide a gap too narrow, by a few tenths of an eV or, in the widest, by over 2 eV, so levels may lie further from one edge or both than is given, and one just inside the true gap may be missed."], "on_the_method": {"known_error": "Only two deep acceptors' levels were checked, which were 0.06 and 0.13 eV deeper than measured."}}, "run_times": {"this_property": ["Our DFT code, r²SCAN single point (10 atoms, 60 k-points): 7 s on 4 vCPUs (Intel Xeon 6975P-C).", "Our DFT code, HSE06 single point with band energies (10 atoms, 36 k-points, bands at 3 k-points): 48 s on 16 vCPUs (Intel Xeon).", "Our DFT code, r²SCAN single point with band energies (10 atoms, 120 k-points, bands at 4 k-points): 4 s on 4 vCPUs (AMD EPYC).", "Our DFT code, r²SCAN DFPT Γ-point phonons, permittivity and Born charges with their ground state (10 atoms, 60 k-points, further k-points of its own for the field's response): 21 s on 16 vCPUs (AMD EPYC).", "pydefect, finite-size charge corrections, 21 runs: 2 to 3 s each on 4 vCPUs, summing to 47 s.", "Its runs, timed or not, include those on the perfect crystal, and the semilocal search for the defect's structures."]}}